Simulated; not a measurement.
{"formula": "Hf4CuGe4", "space_group": "C2/m", "property": "plasma frequency and Fermi velocity", "method": {"name": "r²SCAN", "program": "The DFT code and BoltzTraP2 26.3.1", "known_error": "In our tests on 28 metals, its plasma frequencies missed the measured ones by 13% in the median and were mostly too high, most of all in the magnets Fe and FeSn, at 1.7 and 2.6 times the measured."}, "notes": ["BoltzTraP2 interpolated the bands from 907 irreducible k-points. The sums over the Fermi surface are at 300 K, without spin–orbit coupling. The plasma frequency is Drude's, unscreened. All electrons are taken to have one mean free path λ, which isn't calculated. Correlations that make electrons heavier are left out."], "structure": {"cell": {"a": 9.851, "b": 3.803, "c": 8.926, "beta": 110.64}, "sites": [["Hf", "4i", 0.1023, 0, 0.3797], ["Hf", "4i", 0.2477, 0, 0.8455], ["Cu", "2a", 0, 0, 0], ["Ge", "4i", 0.3738, 0, 0.388], ["Ge", "4i", 0.4625, 0, 0.1498]], "relaxed_in": "r²SCAN", "starting_structure": "a calculated one, made by putting other elements into a structure from the Materials Project or the Crystallography Open Database and relaxing it with the learned potential PET-OMat"}, "values": {"plasma_frequency_eV": 3.25, "rms_fermi_velocity_1e5_m_per_s": 4.39, "resistivity_times_mean_free_path_1e-16_ohm_m2": 21.8, "lowest_plasma_frequency_eV": 2.89, "highest_plasma_frequency_eV": 3.55, "resistivity_times_mean_free_path_along_best_axis_1e-16_ohm_m2": 18.2, "resistivity_times_mean_free_path_along_worst_axis_1e-16_ohm_m2": 26.7}, "ground_state": {"method": "r²SCAN", "program": "dft", "energy_above_hull_meV_per_atom": 19, "magnetic_order": "none"}, "notes_on_the_results": {"notes": ["The plasma frequency is 3.55 eV at 10° from a, 3.28 at 10° from the normal to the ab plane and 2.89 along b, with a root mean square of 3.25. On their own k-mesh, these sums have 0.37 states per eV and atom at the Fermi level.", "The resistivity times λ is 18.2 × 10⁻¹⁶ Ω m² at 7° from the normal to the bc plane, 22.1 at 7° from c and 26.7 along b, with a harmonic mean of 21.8."]}, "run_times": {"this_property": ["r²SCAN single point with band energies, 5 runs (9 atoms, 288 k-points): from 18 s (bands at 134 k-points) to 41 s (bands at 907 k-points) on 16 vCPUs (Intel Xeon), summing to 2.4 min.", "BoltzTraP2, band interpolation and Boltzmann transport, 3 runs (9 atoms, 4 bands): from 2 s (134 irreducible k-points) to 5 s (907 irreducible k-points) on 4 vCPUs (AMD EPYC), summing to 10 s.", "Together these used 39 vCPU-minutes."]}}